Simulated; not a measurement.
{"formula": "TiFeRh4Zn2", "space_group": "P4/mmm", "property": "electric field gradients and quadrupole couplings", "method": {"name": "r²SCAN", "program": "dft", "known_error": "In our tests on 74 crystals, none a known magnet or with a U, 83 quadrupole couplings lay typically 10% from the measured ones, but small ones can be far off, and in four salts with nearly degenerate d orbitals Fe's Mössbauer splittings were mostly 1.6 to 3 times too large."}, "notes": ["The gradients are for atoms at rest. Vzz is the tensor's principal value of largest size. A coupling is the size of eQVzz/h, for the isotope's tabulated quadrupole moment Q (Stone, IAEA, INDC(NDS)-0833, 2021). A site's number counts its element's sites in the structure's order.", "The gradients are those of the magnetic state, whose order, uneven filling of the orbitals or slight distortion can give a site a gradient or an asymmetry that the structure's symmetry forbids. Where it makes a site's atoms differ, the largest is given. An NQR line leaves out the hyperfine field of that order, which would split it.", "The remaining notes are on the crystal's structure and ground state.", "r²SCAN can give a metal moments that are too large, or that the real one lacks, and can choose the wrong order."], "caution": "Some of these results are doubtful; see the notes after them.", "values": {"sites": {"Ti": {"Vzz_1e21_V_per_m2": -0.09, "asymmetry": 0.0, "isotope": "49Ti", "quadrupole_coupling_size_MHz": 0.544, "highest_NQR_line_MHz": 0.117}, "Fe": {"Vzz_1e21_V_per_m2": 0.29, "asymmetry": 0.0}, "Rh": {"Vzz_1e21_V_per_m2": -2.12, "asymmetry": 0.79}, "Zn1": {"Vzz_1e21_V_per_m2": -0.07, "asymmetry": 0.0, "Vzz_axis": "along c", "isotope": "67Zn", "quadrupole_coupling_size_MHz": 0.197, "highest_NQR_line_MHz": 0.059}, "Zn2": {"Vzz_1e21_V_per_m2": 0.12, "asymmetry": 0.0, "Vzz_axis": "along c", "isotope": "67Zn", "quadrupole_coupling_size_MHz": 0.362, "highest_NQR_line_MHz": 0.109}}}, "structure": {"cell": {"a": 4.243, "c": 6.012}, "sites": [["Ti", "1a", 0, 0, 0], ["Fe", "1d", 0.5, 0.5, 0.5], ["Rh", "4i", 0, 0.5, 0.253], ["Zn", "1b", 0, 0, 0.5], ["Zn", "1c", 0.5, 0.5, 0]], "relaxed_in": "r²SCAN", "starting_structure": "a calculated one from the Open Quantum Materials Database"}, "ground_state": {"method": "r²SCAN", "program": "dft", "energy_above_hull_meV_per_atom": 0, "magnetic_order": "ferromagnetic"}, "notes_on_the_results": {"notes": ["At Zn1, a coarser mesh of k-points changes the gradient by 17%.", "At Zn2, a coarser mesh of k-points changes the gradient by 9%.", "At Ti, Fe and Rh, a coarser mesh of k-points may change the gradient by up to a quarter, or by 0.04 × 10²¹ V/m² where it is small."]}, "run_times": {"this_property": ["r²SCAN single point with electric field gradients, 2 runs (8 atoms, spin-polarised): 41 s (1,694 k-points) and 65 s (3,528 k-points) on 16 vCPUs (AMD EPYC)."]}}